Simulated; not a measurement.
{"formula": "C8H10CoN4O6S2", "space_group": "P-1", "property": "orbital make-up of the electronic states", "method": {"name": "r²SCAN+rVV10, with Löwdin's projections of the states", "program": "our DFT code", "known_error": "In our tests on 61 crystals, our DFT code and VASP agreed within 0.05 eV on a centre and 1 point on a share nine times in ten, but another choice of orbitals often changes a share by 10 to 60% of itself, and typically moves a centre by 0.1 eV, or by 0.3 for an early metal's d and 0.7 for a metal's p."}, "notes": ["Our DFT code projects the states on free atoms' orbitals, made orthogonal by Löwdin's method, and our own script averages over energy, so counts and shares are approximate.", "A shell's centre is the mean energy of the middle 80% of its filled states, over all its element's atoms, and its marks are the means around their 10% and 90% points. Its count includes its share of the bonds, so a formally empty shell has one too.", "Energies are from the valence-band top, and states are counted down to −12 eV. A shell may have gaps between its marks, so its centre is a mean and needn't be a level. Weight in a distant band can pull a mark far out, and the centre too.", "The shares of the highest filled and the lowest empty state are means over any states that are degenerate with them. Those within 0.3 eV can differ, since a flatter band nearby can outweigh that state.", "The rest of the states lies in shells that aren't named, such as most elements' outer s, or in no orbital, as between the atoms. Most metals' empty p shells aren't projected on, so their neighbours' counts and shares take in part of that weight.", "The remaining notes are on the crystal's structure and ground state.", "Without a U, the gap in r²SCAN+rVV10 of a compound with moments on an open d shell can be several times too narrow.", "r²SCAN+rVV10 can choose the wrong magnetic order, or give one to a crystal that really has none."], "caution": "Some of these results are doubtful; see the notes after them.", "values": {"filled_shells": {"Co 3d": {"electrons_per_atom": 7.3, "centre_eV": -1.94, "lower_mark_eV": -4.9, "upper_mark_eV": -0.2}, "C 2p": {"electrons_per_atom": 2.1, "centre_eV": -6.29, "lower_mark_eV": -10.0, "upper_mark_eV": -1.6}, "O 2p": {"electrons_per_atom": 4.8, "centre_eV": -4.92, "lower_mark_eV": -8.8, "upper_mark_eV": -2.0}, "N 2p": {"electrons_per_atom": 3.2, "centre_eV": -6.45, "lower_mark_eV": -10.7, "upper_mark_eV": -2.2}, "H 1s": {"electrons_per_atom": 0.4, "centre_eV": -8.04, "lower_mark_eV": -10.3, "upper_mark_eV": -5.4}, "S 3p": {"electrons_per_atom": 4.4, "centre_eV": -2.23, "lower_mark_eV": -5.8, "upper_mark_eV": -0.6}}, "shares_within_0.3_eV_of_the_valence_band_top_percent": {"Co 3d": 83, "O 2p": 5, "S 3p": 4, "C 2p": 4, "N 2p": 2, "the rest": 1}, "shares_within_0.3_eV_of_the_conduction_band_bottom_percent": {"Co 3d": 90, "O 2p": 4, "C 2p": 3, "N 2p": 1, "the rest": 1}, "shares_of_the_highest_filled_state_percent": {"Co 3d": 57, "C 2p": 17, "S 3p": 14, "O 2p": 7, "N 2p": 4, "the rest": 1}, "shares_of_the_lowest_empty_state_percent": {"Co 3d": 89, "O 2p": 4, "C 2p": 4, "N 2p": 2, "the rest": 1}, "other_spins_edge_below_the_valence_band_top_eV": 0.32, "other_spins_edge_above_the_conduction_band_bottom_eV": 0.97, "top_and_bottom_have_opposite_spins": false}, "structure": {"cell": {"a": 6.889, "b": 6.9, "c": 7.219, "alpha": 91.38, "beta": 103.83, "gamma": 114.4}, "sites": [["Co", "1a", 0, 0, 0], ["C", "2i", 0.1071, 0.7993, 0.6533], ["C", "2i", 0.1831, 0.6519, 0.7285], ["C", "2i", 0.2617, 0.8003, 0.3849], ["C", "2i", 0.3112, 0.591, 0.6391], ["O", "2i", -0.0005, 0.8788, 0.7242], ["O", "2i", 0.2424, 0.2843, 0.9875], ["O", "2i", 0.4009, 0.4678, 0.702], ["N", "2i", 0.1486, 0.8643, 0.4808], ["N", "2i", 0.346, 0.6689, 0.4693], ["H", "2i", 0.089, 0.9688, 0.4151], ["H", "2i", 0.1531, 0.5937, 0.861], ["H", "2i", 0.2966, 0.3362, 0.8747], ["H", "2i", 0.362, 0.3648, 0.1031], ["H", "2i", 0.4388, 0.6198, 0.4032], ["S", "2i", 0.2997, 0.8821, 0.1728]], "relaxed_in": "r²SCAN+rVV10", "starting_structure": "a measured one from the Crystallography Open Database"}, "ground_state": {"method": "r²SCAN+rVV10", "program": "our DFT code", "energy_above_hull_meV_per_atom": 133, "magnetic_order": "ferromagnetic", "kind_of_order_is_decided_in_this_method": false}, "notes_on_the_results": {"notes": ["What a shell has below the lowest energy that is counted, as in the 2s bands of N, O and F, is left out, so its count can be short. That limit may run through a band here, so the marks and centres of N 2p and H 1s may depend on it.", "The remaining notes are on the crystal's structure and ground state.", "The magnetic order is undecided, since the lowest states are too close to rank with confidence.", "The gap depends on the order: in r²SCAN+rVV10 and on the same k-points, another state, with opposed spins and no net moment, has a gap that is 0.06 eV wider."]}, "run_times": {"this_property": ["Our DFT code, r²SCAN+rVV10 single point with density of states (31 atoms, 4×4×4 k-mesh, 648-point k-mesh for the density of states, spin-polarised): 3.4 min on 16 vCPUs (AMD EPYC)."]}}